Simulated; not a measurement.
{"formula": "MnAl5", "space_group": "I4/mcm", "property": "magnetic ground state among collinear orders", "method": {"name": "r²SCAN", "program": "dft", "known_error": "On metals of V to Ni other than oxides and halides in our tests, it told rightly whether a magnet has a net moment or is an antiferromagnet in 82 of 96, made strong magnets' net moments 14% too large on average, and gave moments to 13 of 22 that have no magnetic order. Its competing phases and elements may have used any of our builds. Put on one zero, their energies agreed within 0.13 meV per atom in nine of ten, but about one magnetic run in fifty ended in another state."}, "notes": ["The moments are spins alone, and a site's is that within a sphere whose radius is about 0.4 of its atom's shortest bond.", "A label such as Al1 counts that element's sites, in the structure's order.", "Plain r²SCAN's moments in the antiferromagnetic metals that we tested were about right where the measured ones are large, but 1 to 2 μB too high where those are about 2 μB or less. Plain r²SCAN also gives moments, small or large, to many metals that have no magnetic order."], "caution": "Some of these results are doubtful; see the notes after them.", "values": {"magnetic_order": "antiferromagnetic", "kind_of_order_is_decided_in_this_method": true, "net_moment_μB_per_formula_unit": 0.0, "site_moments_μB": {"Mn": [2.31, -2.31], "Al1": [0.04, -0.04]}, "list_of_orders": [{"order": "the ground state's order (spins opposed in all of the Mn–Mn pairs at 4.47 Å and none at 4.86 Å)", "energy_meV_per_magnetic_atom": -23}, {"order": "parallel spins (1.8 μB on Mn)", "energy_meV_per_magnetic_atom": 0}, {"order": "spins opposed in half of the Mn–Mn pairs at 4.47 Å and none at 4.86 Å", "energy_meV_per_magnetic_atom": 31}, {"order": "spins opposed in half of the Mn–Mn pairs at 4.47 Å and half at 4.86 Å", "energy_meV_per_magnetic_atom": 47}]}, "structure": {"cell": {"a": 6.303, "c": 9.858}, "sites": [["Mn", "4a", 0, 0, 0.25], ["Al", "4c", 0, 0, 0], ["Al", "16l", 0.1601, 0.6601, 0.1445]], "relaxed_in": "r²SCAN", "starting_structure": "a calculated one from the Alexandria database"}, "ground_state": {"method": "r²SCAN", "program": "dft", "energy_above_hull_meV_per_atom": 89}, "notes_on_the_results": {"notes": ["By their coarse meshes of k-points, the list's energies can be several meV off.", "Spins are opposed in all of the Mn–Mn pairs at 4.46 Å and in none at 4.93 Å. The spins form alternating (100) layers, 3.2 Å apart.", "This is the lowest state found from 13 collinear starts. The list's distances and energies, per Mn, are from rougher runs with fewer k-points, on the structure relaxed from parallel spins. With the two compared states relaxed and with the full k-points, this state lies 45 meV per Mn below parallel spins. The list leaves out further states, from +56 up."]}}